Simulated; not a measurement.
{"formula": "La2Si2O7", "space_group": "P1", "property": "lattice thermal conductivity", "of": {"temperature_K": 600}, "method": {"name": "the phonons' Boltzmann equation with three-phonon, four-phonon and isotope scattering, and wave-like tunnelling between branches, on forces from r²SCAN", "program": "The DFT code, phono3py 4.13 and FourPhonon 1.3, with our own scripts for the force constants", "known_error": "In our test of r²SCAN near 300 K on 7 crystals with such strongly damped phonons, it was typically a factor of 1.4 from the measured value, and mostly too low."}, "notes": ["The crystal is taken as perfectly ordered, and any mixing of its elements on one kind of site, as in a solid solution, would usually lower the conductivity, and greatly if their masses differ widely.", "The conductivity is a mean over directions, for the perfect lattice as it is at 0 K, whether or not that survives to this temperature.", "The force constants were fitted to the forces in 296 randomly displaced supercells, with Born charges found by perturbation theory with r²SCAN.", "The strongest bonds set the cubic forces' share, which says little of a loosely held atom.", "The carriers' medians are weighted by the heat that each mode carries, and that of the free path needn't be the product of the other two. These medians follow whichever modes still carry the heat, so more scattering can raise them.", "Branches are counted from the lowest at each wavevector.", "The phonons' mesh has 343 wavevectors, and a listed mode's share of the heat is that of all its equivalent wavevectors together. The modes nearest Γ also stand for the longer waves that the mesh misses, so their shares, and those of the lowest frequencies, depend on the mesh. The four-phonon rates are sampled at random, so the lifetime and share of a mode that is scattered mostly that way can be far off.", "Tunnelling between branches is in the conductivity, and is left out of the shares of the heat and of the medians.", "The grains' walls are taken to scatter every phonon. The values by axis within one grain have the bulk crystal's tunnelling.", "An element's sites are numbered in the order in which the structure lists them.", "Wavevectors q are in the reciprocal axes of the conventional cell.", "The remaining notes are on the crystal's structure and ground state.", "The gap in r²SCAN is typically 20 to 30% too narrow, by our tests."], "caution": "Some of these results are doubtful; see the notes after them.", "structure": {"cell": {"a": 6.768, "b": 6.952, "c": 6.988, "alpha": 63.68, "beta": 88.03, "gamma": 88.82}, "sites": [["La", "1a", 0, 0, 0], ["La", "1a", 0.0624, 0.5271, 0.481], ["La", "1a", 0.3081, 0.003, 0.4921], ["La", "1a", 0.5745, 0.4412, 0.8538], ["Si", "1a", 0.1111, 0.4818, 0.9661], ["Si", "1a", 0.4614, 0.8725, 0.0539], ["Si", "1a", 0.5766, 0.4371, 0.3561], ["Si", "1a", 0.8082, 0.0183, 0.497], ["O", "1a", 0.0267, 0.6077, 0.0987], ["O", "1a", 0.2397, 0.6227, 0.7421], ["O", "1a", 0.2565, 0.2794, 0.0967], ["O", "1a", 0.3138, 0.9631, 0.857], ["O", "1a", 0.3205, 0.8202, 0.2652], ["O", "1a", 0.3667, 0.3552, 0.4779], ["O", "1a", 0.5556, 0.6257, 0.107], ["O", "1a", 0.6385, 0.0407, 0.01], ["O", "1a", 0.6437, 0.8488, 0.6441], ["O", "1a", 0.6755, 0.2317, 0.3233], ["O", "1a", 0.7085, 0.5079, 0.4982], ["O", "1a", 0.9316, 0.3906, 0.874], ["O", "1a", 0.9541, 0.9165, 0.3747], ["O", "1a", 0.9636, 0.1155, 0.6073]], "relaxed_in": "r²SCAN", "starting_structure": "a guess, made by putting other elements into another crystal's structure, and relaxing or resizing it with learned potentials"}, "values": {"conductivity_W_per_m_K": 1.3, "conductivity_by_axis_W_per_m_K": {"a": 1.5, "b": 1.3, "c": 1.1}, "principal_conductivities_W_per_m_K": [1.1, 1.3, 1.5], "isotopically_pure_conductivity_W_per_m_K": 1.3, "conductivity_in_100_nm_grains_W_per_m_K": 1.2, "conductivity_by_axis_within_one_100_nm_grain_W_per_m_K": {"a": 1.3, "b": 1.2, "c": 1.0}, "frequency_below_which_heat_is_carried_in_100_nm_grains_cm-1": {"50%": 65, "90%": 436}, "percent_of_heat_by_the_lowest_three_branches_in_100_nm_grains": 55, "lattice_thermal_diffusivity_mm2_per_s": 0.48, "isochoric_heat_capacity_MJ_per_m3_K": 2.76, "heat_carriers": {"median_free_path_nm": 5.5, "median_speed_km_per_s": 2.8, "median_lifetime_ps": 1.9, "percent_of_heat_capacity_that_carries_half_the_heat": 0.62}, "frequency_below_which_heat_is_carried_cm-1": {"50%": 56, "90%": 356}, "percent_of_heat_by_frequency_cm-1": {"0 to 100": 73, "100 to 200": 13, "200 to 300": 4, "300 to 400": 2, "400 to 500": 2, "500 to 600": 2, "over 600": 5}, "percent_of_heat_by_branch": {"1": 25, "2": 27, "3": 9, "4": 6, "5": 4, "6": 4, "7 to 66": 26}, "modes_that_carry_the_most_heat": [{"branch": 1, "at": "q = (1/7, 0, 0)", "equivalent_wavevectors": 2, "frequency_cm-1": 20, "speed_km_per_s": 2.8, "lifetime_ps": 30, "percent_of_heat": 4.5}, {"branch": 2, "at": "q = (1/7, 0, 0)", "equivalent_wavevectors": 2, "frequency_cm-1": 22, "speed_km_per_s": 3.0, "lifetime_ps": 21, "percent_of_heat": 3.7}, {"branch": 1, "at": "q = (0, 0, 1/7)", "equivalent_wavevectors": 2, "frequency_cm-1": 22, "speed_km_per_s": 2.8, "lifetime_ps": 25, "percent_of_heat": 3.7}, {"branch": 1, "at": "q = (0, 1/7, 1/7)", "equivalent_wavevectors": 2, "frequency_cm-1": 24, "speed_km_per_s": 2.9, "lifetime_ps": 18, "percent_of_heat": 2.8}, {"branch": 2, "at": "q = (0, 1/7, 0)", "equivalent_wavevectors": 2, "frequency_cm-1": 24, "speed_km_per_s": 3.0, "lifetime_ps": 16, "percent_of_heat": 2.7}, {"branch": 3, "at": "q = (0, 1/7, 0)", "equivalent_wavevectors": 2, "frequency_cm-1": 49, "speed_km_per_s": 6.0, "lifetime_ps": 3.6, "percent_of_heat": 2.4}, {"branch": 2, "at": "q = (0, 1/7, 1/7)", "equivalent_wavevectors": 2, "frequency_cm-1": 28, "speed_km_per_s": 3.5, "lifetime_ps": 8.1, "percent_of_heat": 1.9}, {"branch": 3, "at": "q = (1/7, 0, 0)", "equivalent_wavevectors": 2, "frequency_cm-1": 49, "speed_km_per_s": 6.0, "lifetime_ps": 2.5, "percent_of_heat": 1.7}], "heat_capacity_weighted_anharmonic_linewidth_percent_of_frequency": 4.2, "cubic_forces_at_classical_thermal_displacements_percent_of_harmonic": 19, "four_phonon_percent_of_heat_carrying_phonons_scattering": 21, "tunnelling_percent_of_conductivity": 40}, "ground_state": {"method": "r²SCAN", "program": "dft", "energy_above_hull_meV_per_atom": 18, "magnetic_order": "none"}, "notes_on_the_results": {"notes": ["The direction of the lowest principal value lies 12° from c.", "The conductivity would be 20% higher without four-phonon scattering, and unchanged in the relaxation-time approximation.", "Our own correction for the longest sound waves, which phono3py's mesh samples poorly, gives 10% of the conductivity.", "Tunnelling isn't calculated again for the mean values without four-phonon scattering, with one isotope of each element and in grains, but is held at 0.53 W/(m K).", "By the fitted force constants, the lowest optical mode at Γ is 51 cm⁻¹, with 82% of its kinetic energy on La (58% on La1 and 18% on La4) and 14% on O; and the lowest mode of the waves that double the cell, at q = (1/2, 0, 0), is 52 cm⁻¹, moving the atoms mostly along c, with 76% of its kinetic energy on La (39% on La1 and 19% on La3) and 17% on O.", "At 600 K its phonons are strongly damped. Heat then also shifts their frequencies, which is left out, and can change the value by a third or more.", "A separate calculation of its harmonic spectrum, by frozen waves, found no imaginary mode at its own wavevectors.", "The remaining notes are on the crystal's structure and ground state.", "The crystal lies 18 meV per atom above another structure of this formula, in space group P4_1."]}, "run_times": {"this_property": ["Drawing of randomly displaced supercells: 7 s on 4 vCPUs (Intel Xeon).", "r²SCAN single point, 210 runs: from 8 s (110 atoms, 2 k-points) to 38 s (110 atoms, 2×2×2 k-mesh) on 16 vCPUs (AMD EPYC), summing to 56 min.", "r²SCAN single point, 90 runs: from 15 s (66 atoms, 2 k-points) to 39 s (66 atoms, 4 k-points) on 4 vCPUs (AMD EPYC), summing to 39 min.", "r²SCAN DFPT permittivity and Born charges with their ground state (22 atoms, 36 k-points, further k-points of its own for the field's response): 20 s on 16 vCPUs (AMD EPYC).", "phono3py and FourPhonon, phonon Boltzmann transport with three-phonon scattering and randomly sampled four-phonon processes, after a fit of force constants to given forces (22 atoms, 343 three-phonon q-points): 77 min on 16 vCPUs (AMD EPYC).", "Together these used 38 vCPU-hours."]}}